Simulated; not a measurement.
{"formula": "Ce2O3", "space_group": "P-3m1", "property": "relaxed structure and ground state", "method": {"name": "r²SCANh", "program": "dft", "in_general": "The crystal is relaxed with density functional theory in a plane-wave PAW code, using r²SCANh, a hybrid of r²SCAN with a tenth of exact exchange, with spin. DFT starts from a learned potential's guess (PET-MAD or PET-OMat) where that lies near the starting structure, and from the starting structure too where the guess goes far. A few collinear magnetic orders are tried wherever a moment survives, and the relaxation keeps the starting symmetry unless such an order lowers it. All this is at 0 K, for perfectly ordered crystals, without zero-point energy, spin–orbit coupling, a Hubbard U or long-range dispersion forces. Here r²SCAN relaxes each crystal first and searches its magnetic orders. r²SCANh then relaxes it again on a coarser k-mesh, and its energy is corrected to the usual mesh by the change that r²SCAN shows between the two. That leaves an error of about 2 meV per atom in an insulator, and up to 20 in a metal. Where both functionals give a crystal no moments and a gap of over 0.15 eV, and r²SCAN shows that the coarser mesh displaces its structure, that is corrected in the same way.", "caveats": ["Elemental Ce has several states of the f electrons in r²SCANh, and we haven't checked that the lowest is found. So a formation energy is less sure than usual.", "A structure of 1926 has it in P321. This is the accepted one, in P-3m1."]}, "notes": ["Ce's 4f electrons are in the valence. Functionals often place such levels poorly, and we haven't tested r²SCANh on them.", "Elemental Ce has several states of the f electrons in r²SCANh, and we haven't checked that the lowest is found. So a formation energy is less sure than usual."], "structure": {"cell": {"a": 3.87, "c": 6.072}, "sites": [["Ce", "2d", "1/3", "2/3", 0.2457], ["O", "1a", 0, 0, 0], ["O", "2d", "1/3", "2/3", 0.6456]], "relaxed_in": "r²SCANh", "starting_structure": "a calculated one from the Materials Project", "before_relaxation": {"space_group": "P-3m1", "cell": {"a": 3.871, "c": 5.896}, "sites": [["Ce", "2d", "1/3", "2/3", 0.2387], ["O", "1a", 0, 0, 0], ["O", "2d", "1/3", "2/3", 0.6489]]}}, "values": {"volume_Å3_per_atom": 15.75, "density_g_per_cm3": 6.92, "formation_energy_eV_per_atom": -3.758, "band_gap_eV": 2.07, "least_direct_gap_eV": 2.07, "magnetic_order": "antiferromagnetic", "net_spin_moment_μB_per_formula_unit": 0.0, "largest_atomic_spin_moment_μB": 0.92}, "notes_on_the_results": {"notes": ["Relaxed Ce₂O₃: space group P-3m1, 5 atoms in the primitive cell, 15.75 Å³ per atom, 6.92 g/cm³", "Neighbours: Ce has 7 O (3 at 2.33, 1 at 2.43 and 3 at 2.69 Å). O1 has 6 Ce at 2.69 Å. O2 has 4 Ce (3 at 2.33 and 1 at 2.43 Å). The shortest Ce–Ce distance is 3.73 Å.", "Formation energy: −3.758 eV per atom, from double hcp Ce (space group P6_3/mmc, ferrimagnetic in the lowest state that our search found in r²SCANh; r²SCANh puts this form 228 meV per atom lower than fcc Ce) and O₂ molecules.", "Magnetism: antiferromagnetic, with no net moment. Spins are opposed in all of the Ce–Ce pairs at 3.73 Å and in all at 3.81 Å. The spins form alternating (001) layers, 3.1 Å apart. The pairs that O bridges at over 140° are Ce–O–Ce at 5.37 Å (180°), all opposed. The moments within atomic spheres, whose radii are about 0.4 of each atom's shortest bond and so grow with it, are Ce ±0.92 μB. r²SCAN searched the magnetic orders from 16 collinear starts, and its best with opposed spins was then relaxed in r²SCANh, as were parallel spins. In r²SCANh it lies 2.5 meV per Ce below them. The hybrid's coarser k-mesh shifts r²SCAN's own difference between the two by 40 meV per Ce, and may shift the hybrid's by much of that. So that difference isn't given as the energy between orders. In r²SCAN itself, the best order with opposed spins lies 2.9 meV per Ce below parallel spins.", "r²SCAN had relaxed the crystal to 15.74 Å³ per atom.", "Band gap (r²SCANh): 2.07 eV, direct, at K. On this structure r²SCAN's gap is 0.58 eV, and direct."]}, "run_times": {"this_calculation": ["r²SCAN single point, 19 runs: from 3 s (5 atoms, 288 k-points, light settings) to 89 s (5 atoms, 240 k-points, spin-polarised, light settings) on 4 vCPUs (AMD EPYC), summing to 11 min.", "r²SCAN single point, 13 runs (spin-polarised): from 19 s (20 atoms, 72 k-points, light settings) to 13 min (20 atoms, 288 k-points) on 16 vCPUs, summing to 35 min.", "r²SCAN relaxation, 8 runs (spin-polarised): from 26 s (5 atoms, 600 k-points, 8 steps) to 26 min (20 atoms, 288 k-points, 5 steps) on 16 vCPUs, summing to 71 min.", "r²SCAN relaxation (20 atoms, 288 k-points, spin-polarised, 4 steps): 17 min on 32 vCPUs (AMD EPYC).", "r²SCAN relaxation, with its SCF unconverged, 4 runs (spin-polarised): from 27 s (5 atoms, 480 k-points) to 3.6 min (20 atoms, 288 k-points) on 16 vCPUs (AMD EPYC), summing to 6.2 min.", "r²SCANh single point, 5 runs (spin-polarised): from 35 s (5 atoms, 108 k-points) to 36 min (20 atoms, 48 k-points) on 16 vCPUs (AMD EPYC), summing to 54 min.", "PBEsol+U single point, 5 runs (spin-polarised): from 3 s (5 atoms, 36 k-points) to 49 s (20 atoms, 8 k-points) on 4 vCPUs (AMD EPYC), summing to 99 s.", "PBEsol+U search for the lowest filling of the orbitals, 2 runs (spin-polarised, light settings): 12 s (5 atoms, 36 k-points) and 50 s (20 atoms, 8 k-points) on 4 vCPUs (AMD EPYC).", "r²SCANh relaxation, 2 runs (spin-polarised): 16 min (5 atoms, 192 k-points, 4 steps) and 27 min (20 atoms, 48 k-points, 3 steps) on 16 vCPUs (AMD EPYC).", "r²SCAN single point with band energies (5 atoms, 500 k-points, bands at 390 k-points, spin-polarised): 23 s on 16 vCPUs (AMD EPYC).", "r²SCAN single point with band energies, 2 runs (5 atoms, 500 k-points, spin-polarised): 43 s (bands at 9 k-points) and 45 s (bands at 23 k-points) on 4 vCPUs (AMD EPYC).", "r²SCANh single point with band energies (5 atoms, 108 k-points, bands at 1 k-point, spin-polarised): 44 s on 16 vCPUs (AMD EPYC).", "Together these used 66 vCPU-hours."]}}